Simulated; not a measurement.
{"material": "Hf0.5Zr0.5O2 with V on 12.5% of the cation sites and N on 6.25% of the anion sites, stress-free", "series": ["Hf0.5Zr0.5O2 with 4 X on cation sites and 4 N on anion sites, in a cell of 32 formula units, stress-free: the element X changes", "Hf0.5Zr0.5O2 with n V on cation sites and n N on anion sites, in a cell of 32 formula units, stress-free: the number n changes", "Fluorite oxides with 4 V on cation sites and 4 N on anion sites, in a cell of 32 formula units, stress-free: the host changes"], "method": "Plane-wave PAW DFT in our DFT code, with static nuclei, in a neutral periodic cell of 32 formula units, Hf14Zr14V4O60N4. Structures were searched with the learned potential PET-MAD, which also proposed the steps, and relaxed on r²SCAN+rVV10's forces at the k-point (¼, ¼, ¼). Values in r²SCAN, PBEsol and LDA are each relaxed again in that functional, on its own lattice, and HSE06's are single points on the r²SCAN+rVV10 structures. Energies, gaps and charges are taken on four k-points that include Γ, after a search for lower electronic states, which also tries spin in the main method, and in the others if the gap is narrow. A gap is between the last filled and the first empty level there, a defect's included. The smooth cutoff is centred at 570 eV, or 510 eV in HSE06. The cell's edges are free and its angles held. The polar phase's long axis is a, its polar and spacer layers alternate along b, and its polar axis is c. Space groups are those of the pure oxides. The starting state was tested for a plateau by relaxing its atoms further, towards 0.001 eV/Å, and then its cell if they moved, and any fall of over 0.5 meV per formula unit was kept. The reversed states and any minimum on a route weren't tested so. The cations are in one fixed quasi-random arrangement. Coordinations are Hoppe's effective ones, with their weighted bond lengths. The dopants' and vacancies' sites aren't searched again in the reversed state, so it can differ in energy. Uniform reversal is a climbing elastic band on which the rows of anions along c are held in step, as is the ions' net shift along a and b. The atoms are otherwise free. A barrier is its top over the starting state. That top wasn't tested for a second unstable direction, so a lower way may lie beside it. The polarisation is half the charge that a reversal moves along c, by Berry phases. Those phases, and the images' and the reversed state's energies, are at (¼, ¼, ¼). The steepest slope is the field along c at which the band's own path would run downhill throughout. Nothing is relaxed in a field, so it only estimates the intrinsic coercive field. Real films switch by nuclei and moving walls, at lower fields. The free path holds no atoms, and its barrier depends on the cell's size. It was searched with PET-MAD, on which its way between the saddles rests. The other methods have only the saddle that is highest in the main one.", "known_errors": ["The checks against measurements give mean differences, for r²SCAN+rVV10 unless another method is named. Our marks were set beforehand. A value's is in brackets, and changes between compositions or stresses have to be within 50% of their size, with 80% going the right way.", "The polarisation by the tetragonal route, against spontaneous ones inferred from Y-doped HfO2 films: 12% off on 3 values (mark 20%). This met our marks.", "That polarisation, against √3 times the remanent one of (111) HfO2 films with Ce, Y or Zr: 2.1 times as large on 5 values (mark 20%); the changes are 46% off; 2 of 2 go the right way. This missed our marks. A remanent value counts only the part of a film that is polar and switches.", "The steepest slope of a uniform reversal's energy against its polarisation, on the route where it's least, against the coercive fields along c of (111) HfO2 films with Ce, Y or Zr: 7.7 times as large on 5 values (mark 50%). This missed our marks. Films switch by nuclei and moving walls.", "Barriers have no measured values. Other dopants weren't checked, nor the effects of vacancies or strain.", "VASP's r²SCAN+rVV10 differs by 4% on 22 barriers (of 74 meV per formula unit on average).", "In undoped crystals, on 24 barriers (of 106 meV per formula unit on average), the differences from the RPA are 5% for r²SCAN+rVV10, 7% for r²SCAN, 5% for PBEsol, 9% for LDA and 12% for HSE06.", "The free path is searched twice, the second time harder, and the lower sound one is kept. ", "Our DFT code warns that the Berry phases' mesh is coarse, but 2×2×4 k-points changed 15 polarisations by 0.3% at most.", "Another quasi-random arrangement of the dopants changed 48 uniform barriers by 11% on average, and 37 meV per formula unit at most."], "doubts": ["Some of these results are doubtful; see the notes after them."], "starting_state": {"r²SCAN+rVV10": {"a_b_c_A": [5.298, 5.009, 5.056], "volume_per_cation_site_A3": 33.54, "by_element": {"V": {"coordination": 4.0, "bond_A": 1.812, "bader_charge_e": 2.19}, "Hf": {"coordination": 6.4, "bond_A": 2.12, "bader_charge_e": 2.73}, "Zr": {"coordination": 6.3, "bond_A": 2.128, "bader_charge_e": 2.68}, "O": {"coordination": 3.1, "bond_A": 2.099, "bader_charge_e": -1.33}, "N": {"coordination": 1.0, "bond_A": 1.642, "bader_charge_e": -1.2}}, "mean_anion_shifts_from_fluorite_A": {"tetragonal_along_a": 0.405, "polar_along_c": 0.186, "antipolar_along_c": 0.26}}, "gap_eV": {"r²SCAN+rVV10": 2.37, "HSE06": 3.65}}, "uniform_reversal": {"by the tetragonal structure": {"motion": "The threefold oxygens go back through their fluorite sites, and the same layers end polar.", "barrier_meV_per_formula_unit": {"r²SCAN+rVV10": 70.4, "r²SCAN": 67.8, "HSE06": 77.8}, "polarisation_uC_per_cm2": {"r²SCAN+rVV10": 37.6, "r²SCAN": 34.3, "PBEsol": 38.6, "LDA": 44.5}, "steepest_slope_as_a_field_there_and_back_MV_per_cm": {"r²SCAN+rVV10": [31.1, 20.5], "PBEsol": [29.5, 19.5], "LDA": [20.5, 18.4]}, "reversed_state's_energy_meV_per_formula_unit": {"r²SCAN+rVV10": 34.8, "r²SCAN": 34.5, "PBEsol": 30.5, "LDA": 27.3}, "no_field": "In r²SCAN the band takes another way, or is too irregular for one.", "r²SCAN+rVV10": {"tetragonal_minimum": "a distorted one, in which only 61% of the Hf and Zr that could have eight bonds keep them", "anions'_mean_travel_against_the_cations_A": 0.409, "effective_charge_of_an_anion_over_that_travel_e": -1.92, "images": {"charge_switched_uC_per_cm2": [0.0, 5.6, 11.8, 20.2, 26.3, 32.9, 39.3, 42.3, 48.2, 59.4, 66.8, 72.2, 75.1], "energy_meV_per_formula_unit": [0.0, 4.0, 16.8, 14.7, 9.2, 5.5, 21.0, 53.9, 70.5, 63.8, 46.4, 34.8], "largest_force_left_eV_per_A": 0.07}}, "top": {"r²SCAN+rVV10": {"a_b_c_A": [5.279, 5.042, 5.041], "volume_per_cation_site_A3": 33.55, "by_element": {"V": {"coordination": 3.8, "bond_A": 1.805, "bader_charge_e": 2.2}, "Hf": {"coordination": 6.3, "bond_A": 2.115, "bader_charge_e": 2.73}, "Zr": {"coordination": 6.0, "bond_A": 2.119, "bader_charge_e": 2.68}, "O": {"coordination": 3.0, "bond_A": 2.087, "bader_charge_e": -1.32}, "N": {"coordination": 1.1, "bond_A": 1.705, "bader_charge_e": -1.26}}, "mean_anion_shifts_from_fluorite_A": {"tetragonal_along_a": 0.376, "polar_along_c": -0.129, "antipolar_along_c": -0.131}}, "gap_eV": {"r²SCAN+rVV10": 2.23, "HSE06": 3.39}}}, "with the layers changing roles": {"motion": "The spacer layers turn polar as the polar ones turn into spacers. Halfway is the Pbcn structure, or the tetragonal one where the antipolar shift vanishes.", "no_band_to_a_reversed_state": "In r²SCAN+rVV10 the reversed state relaxed to a structure nearer to the tetragonal phase. It ended 0.32 Å rms from the pure tetragonal phase, with 0 atoms over 0.7 Å from its sites, and 22% of the way to the Pbcn phase."}, "across the cation planes": {"motion": "The threefold oxygens go on through a plane of cations, by the Pbcm structure. That moves charge the opposite way to the other two routes.", "barrier_meV_per_formula_unit": {"r²SCAN+rVV10": 179.9, "PBEsol": 171.5, "LDA": 157.8, "HSE06": 230.7}, "polarisation_uC_per_cm2": {"r²SCAN+rVV10": 79.8, "PBEsol": 79.4, "LDA": 78.9}, "steepest_slope_as_a_field_there_and_back_MV_per_cm": {"r²SCAN+rVV10": [24.2, 11.3], "PBEsol": [18.8, 11.8], "LDA": [21.5, 12.0]}, "reversed_state's_energy_meV_per_formula_unit": {"r²SCAN+rVV10": 86.5, "PBEsol": 76.5, "LDA": 67.5}, "r²SCAN+rVV10": {"anions'_mean_travel_against_the_cations_A": 0.787, "effective_charge_of_an_anion_over_that_travel_e": -2.12, "images": {"charge_switched_uC_per_cm2": [0.0, 18.0, 29.2, 42.9, 58.2, 74.4, 91.9, 108.5, 124.1, 137.3, 149.4, 159.7], "energy_meV_per_formula_unit": [0.0, 7.7, 34.6, 71.0, 125.5, 152.0, 170.5, 179.9, 170.9, 148.7, 120.3, 94.7, 86.5], "largest_force_left_eV_per_A": 0.07}}, "top": {"r²SCAN+rVV10": {"a_b_c_A": [5.236, 4.915, 5.004], "volume_per_cation_site_A3": 32.2, "by_element": {"V": {"coordination": 4.4, "bond_A": 1.855, "bader_charge_e": 2.22}, "Hf": {"coordination": 6.4, "bond_A": 2.123, "bader_charge_e": 2.71}, "Zr": {"coordination": 6.3, "bond_A": 2.133, "bader_charge_e": 2.66}, "O": {"coordination": 3.1, "bond_A": 2.091, "bader_charge_e": -1.31}, "N": {"coordination": 1.8, "bond_A": 1.802, "bader_charge_e": -1.29}}, "mean_anion_shifts_from_fluorite_A": {"tetragonal_along_a": 0.362, "polar_along_c": 0.616, "antipolar_along_c": 0.619}}, "gap_eV": {"r²SCAN+rVV10": 1.24, "HSE06": 2.14}}}}, "easiest_uniform_route": {"r²SCAN+rVV10": "by the tetragonal structure", "PBEsol": "by the tetragonal structure", "HSE06": "by the tetragonal structure"}, "lowest_free_path_found": {"search": "PET-MAD relaxed 8 paths, towards 2 reversed states. The one that was kept, by its r²SCAN+rVV10 top, began as the route by the tetragonal structure, taken as a moving front. It has 4 high summits in PET-MAD, of which r²SCAN+rVV10 refined 2.", "barrier_meV_per_formula_unit": {"r²SCAN+rVV10": 49.6, "r²SCAN": 47.3, "PBEsol": 43.9, "LDA": 47.8, "HSE06": 49.7}, "r²SCAN+rVV10": {"barrier_eV_per_cell": 1.59, "barrier_over_the_lowest_uniform_one": 0.7, "rows_of_oxygen_at_the_top": {"under a fifth of the way": 0, "on their way": 3, "over four fifths of the way": 5}}, "top": {"r²SCAN+rVV10": {"a_b_c_A": [5.303, 5.029, 5.058], "volume_per_cation_site_A3": 33.72, "by_element": {"V": {"coordination": 4.0, "bond_A": 1.806, "bader_charge_e": 2.2}, "Hf": {"coordination": 6.4, "bond_A": 2.12, "bader_charge_e": 2.73}, "Zr": {"coordination": 6.0, "bond_A": 2.118, "bader_charge_e": 2.68}, "O": {"coordination": 3.0, "bond_A": 2.085, "bader_charge_e": -1.32}, "N": {"coordination": 1.2, "bond_A": 1.693, "bader_charge_e": -1.25}}, "mean_anion_shifts_from_fluorite_A": {"tetragonal_along_a": 0.387, "polar_along_c": -0.138, "antipolar_along_c": -0.189}}, "gap_eV": {"r²SCAN+rVV10": 2.24, "HSE06": 3.41}}}, "changes": {"from": "Hf0.5Zr0.5O2, stress-free", "the barrier to uniform reversal by the tetragonal structure, in meV per formula unit": {"r²SCAN+rVV10": 8.2, "r²SCAN": 6.7, "PBEsol": 6.5, "HSE06": 18.4, "methods_agree_on_the_sign": "yes"}, "the barrier to uniform reversal across the cation planes, in meV per formula unit": {"r²SCAN+rVV10": 31.7, "PBEsol": 19.1, "LDA": 9.5, "HSE06": 49.2, "methods_agree_on_the_sign": "yes among these, but there is no value in r²SCAN"}, "the barrier on the lowest free path found, in meV per formula unit": {"methods_agree_on_the_sign": "yes", "note": "The two paths lead to different reversed states, by different routes, which the methods can rank differently."}, "the polarisation that reverses by the tetragonal structure, in μC/cm²": {"r²SCAN+rVV10": -16.2, "r²SCAN": -17.7, "PBEsol": -15.9, "LDA": -12.2, "methods_agree_on_the_sign": "yes"}, "the polarisation that reverses across the cation planes, in μC/cm²": {"r²SCAN+rVV10": 12.5, "LDA": 12.2, "methods_agree_on_the_sign": "yes among these, but there is no value in r²SCAN"}}, "r²SCAN+rVV10_structure_at_the_top_by_the_tetragonal_structure": {"cell_A": [[10.559, 0.0, 0.0], [0.0, 10.083, 0.0], [0.0, 0.0, 10.083]], "fractional_positions": {"V": "0.9930 0.9920 0.0059; 0.2915 0.4919 0.2853; 0.5019 0.5205 0.5504; 0.5227 0.7546 0.7778", "Hf": "0.9850 0.0096 0.5158; 0.0095 0.2401 0.7755; 0.9884 0.5029 0.5114; 0.9981 0.7541 0.2563; 0.2359 0.2519 0.5284; 0.2205 0.7541 0.5048; 0.5071 0.2600 0.2812; 0.5049 0.2469 0.7685; 0.4881 0.5089 0.0222; 0.5003 0.7479 0.2823; 0.7601 0.0103 0.7767; 0.7266 0.2411 0.0189; 0.7374 0.2403 0.5207; 0.7363 0.7398 0.0247", "Zr": "0.0012 0.2352 0.2458; 0.9954 0.4988 0.0204; 0.0116 0.7432 0.7726; 0.2625 0.0196 0.2725; 0.2524 0.9928 0.7626; 0.2538 0.2482 0.0219; 0.2544 0.4979 0.7660; 0.2453 0.7347 0.0266; 0.4884 0.9987 0.0262; 0.4914 0.9993 0.5277; 0.7519 0.9898 0.2686; 0.7616 0.4895 0.2596; 0.7652 0.5016 0.7661; 0.7439 0.7444 0.5228", "O": "0.1549 0.1247 0.1473; 0.1004 0.1381 0.3968; 0.1411 0.1190 0.6474; 0.0956 0.0976 0.9018; 0.0895 0.3511 0.1067; 0.1868 0.3994 0.3794; 0.0859 0.3632 0.6198; 0.1713 0.3395 0.8605; 0.1494 0.6198 0.1604; 0.0733 0.6508 0.4095; 0.1537 0.6214 0.6443; 0.1036 0.6087 0.8957; 0.0768 0.8674 0.0964; 0.1530 0.8788 0.3579; 0.0794 0.8672 0.6198; 0.1793 0.8385 0.8572; 0.4048 0.1430 0.1436; 0.3517 0.1630 0.3906; 0.3915 0.1352 0.6449; 0.3496 0.1091 0.8968; 0.4332 0.4286 0.3802; 0.3455 0.3897 0.6214; 0.4124 0.3652 0.8933; 0.4064 0.6529 0.1343; 0.3334 0.6562 0.3719; 0.3426 0.6015 0.9075; 0.3292 0.9003 0.1162; 0.4155 0.9081 0.3644; 0.3262 0.8959 0.6019; 0.6459 0.1177 0.1542; 0.5948 0.1244 0.4065; 0.6423 0.1200 0.6537; 0.5997 0.1174 0.8995; 0.5890 0.3632 0.1227; 0.6741 0.3508 0.3649; 0.5812 0.3694 0.6199; 0.6648 0.3622 0.8680; 0.6437 0.6120 0.1481; 0.5806 0.6214 0.4165; 0.6573 0.6064 0.6379; 0.5975 0.6251 0.8903; 0.5908 0.8634 0.1348; 0.6528 0.8650 0.3886; 0.5818 0.8544 0.6391; 0.6731 0.8622 0.8776; 0.9023 0.0987 0.1320; 0.8480 0.1315 0.3896; 0.8930 0.1396 0.6423; 0.8509 0.1544 0.8884; 0.8447 0.3676 0.1125; 0.9341 0.3943 0.3495; 0.8316 0.3963 0.5997; 0.9272 0.4040 0.8500; 0.8957 0.6177 0.1437; 0.8341 0.6241 0.3907; 0.9014 0.6364 0.6416; 0.8531 0.6411 0.8932; 0.8374 0.8584 0.1423; 0.9066 0.8858 0.3782; 0.8301 0.8992 0.6231", "N": "0.3360 0.4030 0.1485; 0.4252 0.6296 0.6513; 0.4297 0.8542 0.8622; 0.9231 0.9071 0.8832"}}, "notes_on_the_results": {"doubts": ["In r²SCAN, the reversed state of the route across the cation planes relaxed to a structure nearer to the tetragonal phase. It ended 0.37 Å rms from the pure tetragonal phase, with 3 atoms over 0.7 Å from its sites, and 15% of the way to the monoclinic phase."]}, "run_times": ["tighter r²SCAN+rVV10 relaxations of the phases in our DFT code, 13 runs (96 atoms): 60 to 300 s each on 8 vCPUs (AMD EPYC, Intel Xeon).", "one route's r²SCAN+rVV10 relaxations and elastic bands in our DFT code, with starts and steps from PET-MAD, 4 runs (96 atoms): 727 to 2,923 s each on 8 vCPUs (AMD EPYC, Intel Xeon).", "a search for paths with PET-MAD, and its r²SCAN+rVV10 saddles in our DFT code, 2 runs (96 atoms): 2,465 to 2,501 s each on 8 vCPUs (AMD EPYC, Intel Xeon).", "r²SCAN+rVV10 single points in our DFT code, with a search for lower electronic states and Bader charges (96 atoms): 4,922 s on 8 vCPUs (Intel Xeon).", "the phases, bands and saddle relaxed again in r²SCAN, in our DFT code, with steps from PET-MAD (96 atoms): 1,395 s on 8 vCPUs (Intel Xeon).", "tighter r²SCAN relaxations of the phases in our DFT code (96 atoms): 265 s on 8 vCPUs (AMD EPYC).", "r²SCAN single points in our DFT code, with a search for lower electronic states (96 atoms): 1,096 s on 8 vCPUs (Intel Xeon).", "the phases, bands and saddle relaxed again in PBEsol, in our DFT code, with steps from PET-MAD (96 atoms): 2,318 s on 8 vCPUs (AMD EPYC).", "tighter PBEsol relaxations of the phases in our DFT code (96 atoms): 516 s on 8 vCPUs (Intel Xeon).", "PBEsol single points in our DFT code, with a search for lower electronic states (96 atoms): 302 s on 8 vCPUs (Intel Xeon).", "the phases, bands and saddle relaxed again in LDA, in our DFT code, with steps from PET-MAD (96 atoms): 2,789 s on 8 vCPUs (Intel Xeon).", "tighter LDA relaxations of the phases in our DFT code (96 atoms): 317 s on 8 vCPUs (Intel Xeon).", "LDA single points in our DFT code, with a search for lower electronic states (96 atoms): 239 s on 8 vCPUs (Intel Xeon).", "HSE06 single points in our DFT code, with a search for lower electronic states (96 atoms): 3,914 s on 16 vCPUs (Intel Xeon).", "r²SCAN+rVV10 single points in our DFT code, with a search for lower electronic states and Berry phases (96 atoms): 1,714 s on 8 vCPUs (AMD EPYC).", "r²SCAN single points in our DFT code, with a search for lower electronic states and Berry phases (96 atoms): 2,126 s on 8 vCPUs (Intel Xeon).", "PBEsol single points in our DFT code, with a search for lower electronic states and Berry phases (96 atoms): 613 s on 8 vCPUs (Intel Xeon).", "LDA single points in our DFT code, with a search for lower electronic states and Berry phases (96 atoms): 529 s on 8 vCPUs (Intel Xeon).", "r²SCAN+rVV10 single points in our DFT code, with a search for lower electronic states, 2 runs (96 atoms): 430 to 614 s each on 8 vCPUs (AMD EPYC 9755, Intel Xeon)."]}